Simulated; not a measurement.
{"formula": "Tl3YSb2S6", "space_group": "C2/m", "property": "Mössbauer parameters", "of": {"nucleus": "121Sb"}, "method": {"name": "r²SCAN+rVV10", "program": "dft", "known_error": "In our tests its isomer shifts missed 16 measured ones by 0.5 mm/s on average, and its quadrupole couplings missed 83 measured ones of various elements, three of them Sb's, by 10% in the median."}, "notes": ["The parameters are for atoms at rest. Velocities are for the γ ray of 37.13 keV. The coupling is eQVzz, for the ground level's tabulated quadrupole moment Q of −543 mb (Stone, IAEA, INDC(NDS)-0833, 2021).", "The isomer shift is against InSb, from the density at the nucleus by a straight line that is fitted to the measured shifts of 16 sites. In our tests that line put InSb itself at +0.47 mm/s, and not at zero. How well it ranks similar crystals hasn't been tested.", "Spin–orbit coupling is left out, which can move the gradients at and beside Tl and Sb. In our tests it moved some heavy elements' by next to nothing, and Bi's in Bi₂Se₃ by over half.", "The remaining notes are on the crystal's structure and ground state.", "Without spin–orbit coupling, a narrow gap in r²SCAN+rVV10 of a compound of Sb, Te, Hg or Tl can be too wide as well as too narrow.", "With spin–orbit coupling a gap in r²SCAN+rVV10 is usually too narrow, so it needn't be nearer the real one than the gap without."], "values": {"sites": {"Sb": {"isomer_shift_mm_per_s": -8.53, "quadrupole_coupling_mm_per_s": 0.32, "Vzz_1e21_V_per_m2": -0.74, "asymmetry": 0.17, "Vzz_axis": "at 56° to its shortest bond (to S)"}}}, "structure": {"cell": {"a": 6.939, "b": 12.02, "c": 7.719, "beta": 107.4}, "sites": [["Tl", "2a", 0, 0, 0], ["Tl", "4g", 0, 0.3343, 0], ["Y", "2d", 0, 0.5, 0.5], ["Sb", "4h", 0, 0.1665, 0.5], ["S", "4i", 0.2346, 0, 0.7018], ["S", "8j", 0.2337, 0.3339, 0.7035]], "relaxed_in": "r²SCAN+rVV10", "starting_structure": "a calculated one from the Alexandria database"}, "ground_state": {"method": "r²SCAN+rVV10", "program": "dft", "energy_above_hull_meV_per_atom": 26, "magnetic_order": "none"}, "notes_on_the_results": {"notes": ["By Löwdin's projections, Sb's valence shell holds 1.93 s and 2.24 p electrons, of which the p orbital along the axis of Vzz holds 0.75 electrons, and the two across it 0.75 each on average. These counts move charge from anions to cations, so they compare only between sites with like neighbours, and to about 0.03 electron. In our tests an imbalance of under 0.2 electron followed the gradient poorly. In a few test crystals an s electron was worth about −19 mm/s of shift, and a p electron +1."]}, "run_times": {"this_property": ["r²SCAN+rVV10 single point with electric field gradients (12 atoms, 135 k-points): 20 s on 16 vCPUs (Intel Xeon).", "r²SCAN+rVV10 single point (12 atoms, 135 k-points): 19 s on 16 vCPUs (Intel Xeon).", "Together these used 10 vCPU-minutes."]}}